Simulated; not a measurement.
{"step": "Ta(N(CH3)2)5(NH)* → Ta(N(CH3)2)4(NH)* + N(CH3)2*", "face": "ε-TaN(10-11)", "about": "Part of a network of reactions for the thermal atomic layer deposition of TaN on itself. The slab was cut from the crystal at rev-vdW-DF2's lattice (a = 5.210, c = 2.913 Å), and is 9.2 Å thick, with its lowest 58% of atoms held and N outermost. In rev-vdW-DF2 it had the lowest surface energy of 12 endings with the film's own formula, of 4 low-index faces that aren't polar, each in its smallest cell. In rev-vdW-DF2's tests of this slab with Cl, CO and an adatom, a finer k-mesh than the energies' moved an energy of adsorption by up to 0.02 eV (0.7%), a wider cell (where the site was the same) by 0.006 eV (0.3%), and more held layers by 0.03 eV (1.1%), where the percentages are of those energies' mean size. Vibrations are taken on a rigid slab, so by the reduced mass the stretch of a bond to one of its N, other than H's, can be a quarter or more too low. The film is taken to be this form of the crystal, though it may grow in another, or be amorphous.", "method": "Plane-wave PAW DFT in our DFT code. rev-vdW-DF2 made the structures and vibrations, from starts that learned potentials proposed, and r²SCAN+rVV10, optB88-vdW and RPBE are single points on those structures. optB88-vdW is close kin to rev-vdW-DF2, so their agreement shows little, and RPBE has no dispersion, so it binds large fragments too weakly. A star marks what is adsorbed. Each fragment is alone in its cell on a clean face, where a film that grows is crowded and rough. Energies are electronic, with no zero-point energy unless they say so. The slab is Ta84N84, with its lowest 98 atoms held, in a cell of 1.96 nm² by 30 Å, with a dipole correction. Its k-mesh is 2×2 shifted for structures and 2×2 shifted for energies, which are extrapolated from a Gaussian smearing of 0.2 eV. Each energy had a search for lower electronic states. rev-vdW-DF2's also tested for a magnet, and the other methods have spin only where it found one. Wavenumbers are with the slab held still, so by the reduced mass the stretch of a bond to one of its atoms is too low, by up to about half where that atom is much the lighter. Reactants and products are each at their lowest found, and apart, from runs that aren't among those timed here. Atoms count as bonded within 1.22 times the sum of their covalent radii plus 0.1 Å, and hollows of different stacking aren't told apart.", "search": "The learned potential PET-MAD began 18 scans and 40 guesses with the bonds half made, and refined the lowest, which it also tried at 24 other places. Another learned potential climbed from 32 copies of the lowest tops. DFT tried 3 of the lowest paths, and a lower one may exist. Moves between sites and conformers are taken to be faster than the step. One calculator jumped between all these structures, which is the likely cause of any warning on its trajectory's energy.", "known_errors": ["Against 15 barriers of small molecules on Ru, Rh, Ir and NiAl, derived from measurements (three are those of functionals that match molecular beams, one of them RPBE), the mean absolute error was 0.41 eV (46% of the mean size) in rev-vdW-DF2, 0.50 (55%) in r²SCAN+rVV10, 0.35 (39%) in optB88-vdW and 0.16 (18%) in RPBE. On average rev-vdW-DF2 put the 7 from the gas 0.56 eV (77%) too low, the 5 splittings on the surface 0.29 eV (31%) too low and the 3 recombinations 0.28 eV (22%) too high. In rev-vdW-DF2, 29 differences between them of over 0.2 eV (0.87 on average) were 58% off, and 86% had the right sign. So rev-vdW-DF2 missed our pass mark (0.2 eV and 25%, with differences under 50% off and 85% right in sign). RPBE met it. Trends between faces are barely tested. No measured case had a halogen, a precursor or a large ligand, or was on Mo or a silicide.", "In all 26 whole reactions that were checked against tabulated enthalpies (of metal halides, carbonyls and RuO₄), all four methods put the way from the gaseous precursor to the film too far uphill, by a mean 1.6 to 1.9 eV a molecule (47% to 57% of the mean size). Their spread doesn't show this error, and how it's shared among the steps is unknown.", "A random 162 steps were searched again on PET-MAD alone, about three times as hard and from another seed. In rev-vdW-DF2 its top was over 0.1 eV lower (about 14% of a typical barrier) in 24, and that much higher in 11. Only 10 of the lower ones were converged saddles that lead to the products, and those were at most 0.5 eV lower.", "As a test of the program alone, VASP made r²SCAN+rVV10 single points on the same structures for 1099 steps of smaller fragments without spin. Its barriers differed from our DFT code's by a mean 0.004 eV (0.6% of their mean size), and by at most 0.03."], "outcome": "The top is a saddle that was converged on DFT's forces, with a negative curvature along its mode. DFT relaxations from its two sides gave the structures before and after it. Those could stop at 0.05 eV/Å, so either may be a shelf and no true minimum.", "top_above_the_reactants_eV": {"rev-vdW-DF2": 0.64, "r²SCAN+rVV10": 0.7, "optB88-vdW": 0.64, "RPBE": 0.67, "range": "0.06 eV, 9% of their mean size (0.06 eV without RPBE)"}, "reaction_energy_eV": {"rev-vdW-DF2": -2.7, "r²SCAN+rVV10": -2.79, "optB88-vdW": -2.71, "RPBE": -3.06, "range": "0.36 eV, 13% of their mean size (0.09 eV without RPBE)", "signs": "agree"}, "rates": {"about": "By transition-state theory, at kT/h over the highest in free energy of the top and the two sides, with no tunnelling, diffusion or count of equivalent paths. Where two fragments meet, a constant is per site, and is to be multiplied by both coverages. The adsorbate's atoms vibrate harmonically on a rigid slab, with imaginary modes and those under 50 cm⁻¹ raised to that, which understates the entropy of what is loosely bound.", "°C": [200, 300, 400], "forward": {"rev-vdW-DF2_zero_point_change_to_the_top_eV": -0.05, "rev-vdW-DF2_prefactor_over_the_top_at_300_°C_per_s": "9.7e+12", "log10_rate_constant_per_s": {"rev-vdW-DF2": [6.6, 7.8, 8.6], "r²SCAN+rVV10": [6.1, 7.3, 8.2], "optB88-vdW": [6.7, 7.9, 8.7], "RPBE": [6.3, 7.5, 8.4], "range": [0.6, 0.6, 0.5], "range_without_RPBE": [0.6, 0.6, 0.5]}}, "backward": {"rev-vdW-DF2_zero_point_change_to_the_top_eV": 0.05, "rev-vdW-DF2_prefactor_over_the_top_at_300_°C_per_s": "4.9e+10", "log10_rate_constant_per_s": {"rev-vdW-DF2": [-25.3, -19.1, -14.8], "r²SCAN+rVV10": [-26.9, -20.4, -15.8], "optB88-vdW": [-25.4, -19.1, -14.8], "RPBE": [-29.5, -22.5, -17.7], "range": [4.2, 3.4, 2.9], "range_without_RPBE": [1.6, 1.3, 1.0]}}}, "in_rev-vdW-DF2": {"apart": {"Ta(N(CH3)2)5(NH)*": "Ta to 1 N and 2 Ta; C to 1 Ta; H to 1 Ta; N to 1 Ta (×2); N to 2 Ta", "Ta(N(CH3)2)4(NH)*": "Ta to 1 N and 2 Ta; N to 1 Ta (×2); N to 2 Ta", "N(CH3)2*": "N to 1 Ta"}, "along_the_path": {"before": {"eV_against_the_top_on_the_structures_mesh": -0.64, "parting_Ta1–N42_Å": 2.31, "bonded": "Ta to 1 N and 2 Ta; C to 1 Ta; H to 1 Ta; N to 1 Ta (×2); N to 2 Ta"}, "top": {"eV_against_the_top_on_the_structures_mesh": 0.0, "parting_Ta1–N42_Å": 2.98, "bonded": "Ta to 1 N and 2 Ta; C to 1 Ta; H to 1 Ta; N to 1 Ta (×2); N to 2 Ta"}, "after": {"eV_against_the_top_on_the_structures_mesh": -0.62, "parting_Ta1–N42_Å": 3.72, "bonded": "Ta to 1 N and 2 Ta; C to 1 Ta; H to 1 Ta; N to 1 Ta; N to 2 Ta (×2)"}}, "at_the_top": {"bonds_to_the_slab_Å": {"Ta1–N(s)": [2.39], "Ta1–Ta(s)": [3.19, 3.44], "C29–Ta(s)": [2.71], "H31–Ta(s)": [2.13], "N33–Ta(s)": [2.27], "N42–Ta(s)": [2.17], "N47–Ta(s)": [2.13, 2.32]}, "own_bonds_Å": {"Ta1–N6": 2.06, "C2–N6": 1.46, "N6–C7": 1.46, "Ta1–N15": 2.06, "C11–N15": 1.45, "N15–C16": 1.46, "Ta1–N24": 2.03, "C20–N24": 1.46, "N24–C25": 1.45, "C29–H31": 1.16, "Ta1–N33": 2.41, "C29–N33": 1.46, "N33–C34": 1.47, "C38–N42": 1.47, "N42–C43": 1.46, "Ta1–N47": 2.15}, "bader_charge_e": -1.2, "bader_charges_e": {"Ta1": 2.51, "C2": 0.32, "N6": -1.11, "C7": 0.32, "C11": 0.35, "N15": -1.09, "C16": 0.33, "C20": 0.34, "N24": -1.1, "C25": 0.32, "C29": 0.22, "N33": -1.14, "C34": 0.31, "C38": 0.31, "N42": -1.15, "C43": 0.3, "N47": -1.44}, "work_function_eV": {"clean": 4.27, "with_it": 3.45}, "d_band_centre_of_the_bonded_atoms_when_clean_eV": 0.9, "largest_move_of_a_slab_atom_Å": 0.29, "wavenumbers_cm-1": "176i 45 57 72 84 99 109 126 134 137 150 161 175 187 194 201 204 223 225 236 241 243 252 260 262 271 277 293 297 302 308 313 320 331 340 351 366 378 395 405 412 417 435 475 477 480 512 522 531 543 587 675 767 901 903 924 934 954 1006 1022 1024 1026 1028 1038 1050 1057 1062 1068 1078 1087 1098 1106 1107 1115 1118 1120 1125 1131 1193 1201 1211 1213 1217 1297 1364 1369 1376 1379 1381 1395 1397 1399 1401 1405 1409 1409 1413 1422 1426 1431 1431 1435 1436 1441 1448 1451 1452 1456 1458 1464 1467 1481 1549 2317 2757 2785 2823 2855 2860 2863 2866 2867 2869 2870 2884 2888 2890 2896 2906 2912 2921 2933 2961 2980 2996 3000 3005 3010 3025 3051 3061 3063 3097 3268", "structure_Å": "Ta1 0.00 0.00 2.26; C2 -1.74 2.68 2.74; H3 -1.98 2.58 1.68; H4 -1.31 3.69 2.91; H5 -2.69 2.65 3.31; N6 -0.83 1.63 3.19; C7 -0.40 1.97 4.54; H8 -1.26 2.09 5.23; H9 0.27 1.21 4.96; H10 0.14 2.94 4.55; C11 -1.80 -0.80 4.78; H12 -1.29 -0.81 5.77; H13 -2.64 -1.52 4.86; H14 -2.23 0.20 4.63; N15 -0.88 -1.15 3.72; C16 -0.45 -2.53 3.93; H17 -1.30 -3.23 3.80; H18 0.35 -2.83 3.24; H19 -0.07 -2.68 4.96; C20 1.86 -0.74 4.66; H21 2.64 -0.02 4.99; H22 2.22 -1.75 4.94; H23 0.94 -0.53 5.21; N24 1.67 -0.65 3.21; C25 2.81 -1.29 2.58; H26 2.81 -2.37 2.81; H27 2.78 -1.19 1.49; H28 3.77 -0.89 2.96; C29 1.07 2.98 1.62; H30 0.03 3.10 1.26; H31 1.83 3.70 1.13; H32 1.09 3.28 2.68; N33 1.55 1.62 1.39; C34 2.92 1.61 1.92; H35 3.46 2.53 1.69; H36 3.50 0.74 1.53; H37 2.92 1.46 3.02; C38 -3.12 -2.11 1.94; H39 -2.49 -2.94 1.58; H40 -3.04 -2.07 3.03; H41 -4.17 -2.37 1.68; N42 -2.72 -0.83 1.34; C43 -3.52 0.24 1.93; H44 -3.43 1.16 1.32; H45 -4.59 -0.06 1.98; H46 -3.21 0.49 2.96; N47 0.31 -1.51 0.75; H48 0.39 -2.44 1.19; Ta(s) 1.12 1.15 -0.79; Ta(s) -1.42 -1.06 -0.39; N(s) -0.74 0.85 0.15; Ta(s) 0.88 4.59 -0.55; Ta(s) 1.50 -2.04 -1.17"}}, "notes": ["Whatever has over nine atoms other than H is in a wider cell than the rest. Each energy is taken against its own cell's clean slab."], "run_times": ["a search for a fragment's poses with the learned potential PET-MAD (216 atoms): 4,173 s on 16 vCPUs (AMD EPYC).", "a search for a step's saddles with the learned potential PET-MAD (216 atoms): 4,176 s on 16 vCPUs (AMD EPYC).", "rev-vdW-DF2 search for a saddle and its ends in our DFT code, with the learned potential PET-MAD choosing the steps, 2 runs (216 atoms): 2,933 to 3,720 s each on 16 vCPUs (AMD EPYC).", "rev-vdW-DF2 relaxation of a slab in our DFT code (168 atoms): 202 s on 16 vCPUs (Intel Xeon).", "a run of our DFT code that needed more memory, 2 runs (168 to 216 atoms): 372 to 453 s each on 16 vCPUs (Intel Xeon).", "rev-vdW-DF2 single point on a slab in our DFT code, with a search for lower electronic states, 2 runs (168 to 216 atoms): 668 to 718 s each on 32 vCPUs (AMD EPYC, Intel Xeon).", "r²SCAN+rVV10 single point on a slab in our DFT code, with a search for lower electronic states, 2 runs (168 to 216 atoms): 481 to 951 s each on 16 vCPUs (AMD EPYC, Intel Xeon).", "optB88-vdW single point on a slab in our DFT code, with a search for lower electronic states, 2 runs (168 to 216 atoms): 178 to 491 s each on 16 vCPUs (AMD EPYC, Intel Xeon).", "RPBE single point on a slab in our DFT code, with a search for lower electronic states, 2 runs (168 to 216 atoms): 210 to 332 s each on 16 vCPUs (Intel Xeon).", "rev-vdW-DF2 single point on a slab in our DFT code, with a search for lower electronic states (168 atoms): 150 s on 16 vCPUs (AMD EPYC).", "searches for saddles and their ends with a learned potential, and not DFT (216 atoms): 44 s on one shared H100.", "rev-vdW-DF2 force constants of an adsorbate by finite differences in our DFT code, 8 runs (216 atoms): 3,553 to 7,677 s each on 16 vCPUs (AMD EPYC, Intel Xeon)."]}